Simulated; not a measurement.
{"formula": "Au", "space_group": "Fm-3m", "property": "lattice thermal conductivity", "of": {"temperature_K": 300}, "method": {"name": "the phonons' Boltzmann equation with three-phonon, four-phonon and isotope scattering but none by electrons, and wave-like tunnelling between branches, on forces from r²SCAN", "program": "The DFT code, phono3py 4.13 and FourPhonon 1.3, with our own scripts for the force constants", "known_error": "In our tests near 300 K, some in PBEsol, crystals that were too anharmonic for this method or had imaginary modes came out at 0.3 to 4 times the measured value."}, "notes": ["In r²SCAN the crystal has no gap, or one of under 0.1 eV. Heat that electrons carry, which is most of a good metal's, is left out, and so is their scattering of phonons. In our test, InAs, InSb and black phosphorus, whose calculated gaps are under 0.1 eV, came within 13% of their measured conductivities. Cu, TiC and θ-TaN came within 15% of the lattice's part in published calculations that have that scattering, but W was 4 times as high. Al was about 2 to 3.5 times as high as published even without it.", "The supercells' electrons are smeared by 0.2 eV, which weakens any anomaly that comes from the Fermi surface.", "Wavevectors q are in the reciprocal axes of the conventional cell.", "The values leave out spin–orbit coupling."], "caution": "Some of these results are doubtful; see the notes after them.", "values": {"conductivity_W_per_m_K": null}, "structure": {"cell": {"a": 4.124}, "sites": [["Au", "4a", 0, 0, 0]], "relaxed_in": "r²SCAN", "starting_structure": "a measured one from the Crystallography Open Database"}, "ground_state": {"method": "r²SCAN", "program": "dft", "energy_above_hull_meV_per_atom": 0, "magnetic_order": "none"}, "notes_on_the_results": {"notes": ["The conductivity isn't settled, since at 300 K the calculated widths of its phonons are on average 8.5% of their frequencies, and we trust this perturbation theory only up to 8%. The fitted force constants give no imaginary phonon.", "The solution itself came to 1.68 W/(m K), as a mean over directions. That and the figures below may be far off, and count as no values. In our tests, crystals that were too anharmonic mostly came out at 0.4 to 0.9 times their measured conductivities, but CuI at 4 times. The force constants were fitted to the forces in 66 randomly displaced supercells.", "The heat capacity is 2.33 MJ/(m³ K). In displacements as large as classical thermal motion's, the cubic forces are 26% of the harmonic ones. The strongest bonds set that figure, which says little of a loosely held atom. Over all the modes, most of which carry little heat, the phonons' widths are on average 8.5% of their frequencies. Four-phonon collisions make 19% of the scattering of those that carry the heat.", "Half of the heat is carried by phonons below 50 cm⁻¹, and nine tenths below 96, in a spectrum that reaches 143. Half is carried by free paths of over 2.9 nm, in modes that hold 7.2% of the heat capacity. Half is carried by phonons that are faster than 1.4 km/s, and half by those that live longer than 1.8 ps. These medians follow whichever modes still carry the heat, so more scattering can raise them.", "By frequency, in steps of 20 cm⁻¹ from zero, the shares of the heat are 14, 23, 23, 18, 14 and 5%, with 3% above 120. By branch, counted from the lowest at each wavevector, they are 20, 34 and 46%.", "These are the 8 modes with the largest shares of the heat on this mesh of 29,791 wavevectors, each with its number of equivalent wavevectors, its frequency, speed and lifetime, and their joint share: branch 3 at q = (2/31, 0, 0), ×6, 16 cm⁻¹, 3.0 km/s, 100 ps, 4.6%; branch 3 at q = (1/31, 1/31, 1/31), ×8, 15 cm⁻¹, 3.2 km/s, 55 ps, 4.0%; branch 3 at q = (3/31, 1/31, 1/31), ×24, 27 cm⁻¹, 3.1 km/s, 26 ps, 3.7%; branch 3 at q = (2/31, 2/31, 0), ×12, 23 cm⁻¹, 3.1 km/s, 30 ps, 2.4%; branch 3 at q = (4/31, 2/31, 0), ×24, 36 cm⁻¹, 3.0 km/s, 15 ps, 1.8%; branch 3 at q = (3/31, 3/31, 1/31), ×24, 36 cm⁻¹, 3.0 km/s, 13 ps, 1.7%; branch 3 at q = (5/31, 1/31, 1/31), ×24, 41 cm⁻¹, 2.9 km/s, 12 ps, 1.3%; branch 3 at q = (5/31, 3/31, 1/31), ×48, 47 cm⁻¹, 2.9 km/s, 6.0 ps, 1.3%. The modes nearest Γ also stand for the longer waves that the mesh misses, so their shares, and those of the lowest frequencies, depend on the mesh. The four-phonon rates are sampled at random, so the lifetime and share of a mode that is scattered mostly that way can be far off.", "It would be 27% higher without four-phonon scattering, the same with one isotope of each element, and 6% lower by relaxation times, which treat every collision as resisting the flow. Tunnelling between modes gives 4% of it, or 0.06 W/(m K), which is left out of the shares of the heat above. Tunnelling isn't calculated again for any figure in grains, with one isotope or without four-phonon scattering. Our own correction for the longest sound waves, which phono3py's mesh samples poorly, gives 5% of the conductivity. In grains of 100 nm, whose walls scatter every phonon, it is 1.44 W/(m K), or 86% as much.", "At 300 K its phonons are strongly damped. Heat then also shifts their frequencies, which is left out, and can change the value by a third or more.", "A separate calculation of its harmonic spectrum, by frozen waves, found no imaginary mode at its own wavevectors."]}, "run_times": {"this_property": ["Drawing of randomly displaced supercells: 1 s on 4 vCPUs (AMD EPYC).", "r²SCAN single point, 66 runs: from 8 s (16 atoms, 75 k-points) to 1.9 min (30 atoms, 98 k-points) on 16 vCPUs, summing to 41 min.", "r²SCAN single point, 4 runs: from 68 s to 86 s (both of those: 19 atoms, 45 k-points) on 4 vCPUs (Intel Xeon), summing to 5.0 min.", "phono3py and FourPhonon, phonon Boltzmann transport with three-phonon scattering and randomly sampled four-phonon processes, after a fit of force constants to given forces (1 atom, 29,791 three-phonon q-points): 5.6 min on 16 vCPUs (AMD EPYC).", "Together these used 13 vCPU-hours."]}}